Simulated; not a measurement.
{"formula": "Cu3GeSe2S2", "space_group": "C2", "property": "plasma frequency and Fermi velocity", "method": {"name": "r²SCAN", "program": "The DFT code and BoltzTraP2 26.3.1", "known_error": "In our tests on 28 metals, its plasma frequencies missed the measured ones by 13% in the median and were mostly too high, most of all in the magnets Fe and FeSn, at 1.7 and 2.6 times the measured."}, "notes": ["BoltzTraP2 interpolated the bands from 352 irreducible k-points. The sums over the Fermi surface are at 300 K, without spin–orbit coupling. The plasma frequency is Drude's, unscreened. All electrons are taken to have one mean free path λ, which isn't calculated. Correlations that make electrons heavier are left out."], "values": {"plasma_frequency_eV": 2.9, "rms_fermi_velocity_1e5_m_per_s": 3.28, "resistivity_times_mean_free_path_1e-16_ohm_m2": 21.2, "lowest_plasma_frequency_eV": 2.86, "highest_plasma_frequency_eV": 2.92, "resistivity_times_mean_free_path_along_best_axis_1e-16_ohm_m2": 20.6, "resistivity_times_mean_free_path_along_worst_axis_1e-16_ohm_m2": 22.4}, "structure": {"cell": {"a": 12.03, "b": 5.366, "c": 5.38, "beta": 116.36}, "sites": [["Cu", "2a", 0, 0, 0], ["Cu", "4c", 0.25, 0.0214, 0.7228], ["Ge", "2b", 0, 0.5313, 0.5], ["Se", "4c", 0.1286, 0.2697, 0.88], ["S", "4c", 0.1237, 0.7695, 0.3757]], "relaxed_in": "r²SCAN", "starting_structure": "a calculated one from the Open Quantum Materials Database"}, "ground_state": {"method": "r²SCAN", "program": "dft", "energy_above_hull_meV_per_atom": 4, "magnetic_order": "none"}, "notes_on_the_results": {"notes": ["The plasma frequency is 2.92 eV along b, 2.92 along c and 2.86 normal to the bc plane, with a root mean square of 2.90. On their own k-mesh, these sums have 0.58 states per eV and atom at the Fermi level.", "The resistivity times λ is 22.4 × 10⁻¹⁶ Ω m² at 11° from the normal to the bc plane and 20.6 across that direction, with a harmonic mean of 21.2."]}, "run_times": {"this_property": ["r²SCAN single point with band energies, 3 runs (8 atoms, 288 k-points): from 15 s (bands at 121 k-points) to 21 s (bands at 320 k-points) on 16 vCPUs (AMD EPYC), summing to 55 s.", "BoltzTraP2, band interpolation and Boltzmann transport, 2 runs (8 atoms, 3 bands): 2 s (121 irreducible k-points) and 2 s (352 irreducible k-points) on 4 vCPUs (AMD EPYC).", "Together these used 15 vCPU-minutes."]}}